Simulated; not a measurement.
{"formula": "LiUO3", "space_group": "R3c", "property": "orbital make-up of the electronic states", "method": {"name": "r²SCAN+U (U = 1 eV on uranium), with Löwdin's projections of the states", "program": "dft", "known_error": "We haven't tested it with a U on an f shell, and without a U another choice of orbitals often changes a share by 10 to 60% of itself, and typically moves a centre by 0.1 eV, or by 0.3 for an early metal's d and 0.7 for a metal's p."}, "notes": ["The DFT code projects the states on free atoms' orbitals, made orthogonal by Löwdin's method, and our own script averages over energy, so counts and shares are approximate.", "A shell's centre is the mean energy of the middle 80% of its filled states, over all its element's atoms, and its marks are the means around their 10% and 90% points. Its count includes its share of the bonds, so a formally empty shell has one too.", "What a shell has below the lowest energy that is counted, as in the 2s bands of N, O and F, is left out, so its count can be short.", "Energies are from the valence-band top, and states are counted down to −12 eV. A shell may have gaps between its marks, so its centre is a mean and needn't be a level. Weight in a distant band can pull a mark far out, and the centre too.", "The U lowers the filled states of the shell that it acts on and raises the empty ones, so these figures depend on its size.", "In reality the 5f states of U are much changed by spin–orbit coupling and by correlation, which are left out, so their figures are only a rough guide.", "The shares of the highest filled and the lowest empty state are means over any states that are degenerate with them. Those within 0.3 eV can differ, since a flatter band nearby can outweigh that state.", "The rest of the states lies in shells that aren't named, such as most elements' outer s, or in no orbital, as between the atoms. Most metals' empty p shells aren't projected on, so their neighbours' counts and shares take in part of that weight.", "The d shell of U is wide enough to take in part of the neighbours' states, so its weight in the filled states can be too high.", "The remaining notes are on the crystal's structure and ground state.", "The ground state's moments on uranium are the spins alone, without the orbital moments that spin–orbit coupling brings. The real moments on uranium, and their order, may be quite different, or they may vanish.", "In our tests on UO₂, CeO₂ and CeF₃, the gap in r²SCAN+U was about 1 to 3 eV too narrow (against the measured gaps in Chen and Kaltsoyannis, J. Phys. Chem. C 126, 11426, 2022; Lukens et al., Chemical Science, 2023; and Itoh et al., Journal of Luminescence, 2009).", "With spin–orbit coupling a gap in r²SCAN+U is usually too narrow, so it needn't be nearer the real one than the gap without.", "r²SCAN+U can choose the wrong magnetic order, or give one to a crystal that really has none."], "caution": "The crystal's structure or ground state is in some doubt; see the notes after the results.", "structure": {"cell": {"a": 5.431, "c": 15.048}, "sites": [["Li", "6a", 0, 0, 0], ["U", "6a", 0, 0, 0.2333], ["O", "18b", 0.0241, 0.3414, 0.3136]], "relaxed_in": "r²SCAN+U (U = 1 eV on uranium)", "starting_structure": "a calculated one from the Materials Project"}, "values": {"filled_shells": {"U 6d": {"electrons_per_atom": 1.6, "centre_eV": -3.93, "lower_mark_eV": -4.7, "upper_mark_eV": -2.5}, "U 5f": {"electrons_per_atom": 2.5, "centre_eV": -1.52, "lower_mark_eV": -3.5, "upper_mark_eV": 0.0}, "O 2p": {"electrons_per_atom": 4.7, "centre_eV": -2.87, "lower_mark_eV": -4.4, "upper_mark_eV": -1.5}}, "shares_within_0.3_eV_of_the_valence_band_top_percent": {"U 5f": 99, "O 2p": 1}, "shares_within_0.3_eV_of_the_conduction_band_bottom_percent": {"U 5f": 91, "O 2p": 4, "U 6d": 2, "the rest": 3}, "shares_of_the_highest_filled_state_percent": {"U 5f": 98, "O 2p": 1}, "shares_of_the_lowest_empty_state_percent": {"U 5f": 93, "O 2p": 2, "the rest": 5}}, "ground_state": {"method": "r²SCAN+U", "program": "dft", "energy_above_hull_meV_per_atom": 0, "magnetic_order": "antiferromagnetic"}, "notes_on_the_results": {"notes": ["The remaining notes are on the crystal's structure and ground state.", "The electrons with a U may settle in several states, and this is the lowest that a search found in this cell."]}, "run_times": {"this_property": ["r²SCAN+U single point with density of states (10 atoms, 6×6×6 k-mesh, 13×13×13 k-mesh for the density of states, spin-polarised): 52 s on 16 vCPUs (AMD EPYC)."]}}